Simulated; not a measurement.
{"formula": "NbCoAl2", "space_group": "P4/mmm", "property": "magnetic moments under pressure", "method": {"name": "r²SCAN, from cells of slightly less and more volume with the shape and atoms relaxed, at 0 K", "program": "dft", "known_error": "In our tests of r²SCAN on three strongly magnetic metals, the net moment's fall with pressure was within 12% of the measured one in two of them, but three times too small in YFe₂, and in 29 crystals whose d ln m/d ln V was 1 or more, another meta-GGA found no magnetic order in half, and typically differed by a factor of two in the rest."}, "notes": ["The remaining notes are on the crystal's structure and ground state.", "r²SCAN puts the magnetic metals Cr, Fe and Co too low in energy beside many of their compounds, so one that has been made can seem unstable, most of all where that element is among its competing phases.", "r²SCAN can give a metal moments that are too large, or that the real one lacks, and can choose the wrong order."], "values": {"log_moment_slope_with_log_volume": 2.69, "hydrostatic_bulk_modulus_GPa": 160}, "structure": {"cell": {"a": 2.867, "c": 6.814}, "sites": [["Nb", "1a", 0, 0, 0], ["Co", "1b", 0, 0, 0.5], ["Al", "2h", 0.5, 0.5, 0.2984]], "relaxed_in": "r²SCAN", "starting_structure": "a calculated one from the Alexandria database"}, "ground_state": {"method": "r²SCAN", "program": "dft", "energy_above_hull_meV_per_atom": 27, "magnetic_order": "antiferromagnetic"}, "notes_on_the_results": {"notes": ["With 2% less and more volume (steps of 0.02 in ln V), and the shape and atoms relaxed, in the same magnetic order, the pressure changes by +3.35 and −3.07 GPa, which is a bulk modulus of 160 GPa. Each 1% of volume changes a by 0.32% and c by 0.37%.", "The integral of the spin density's size, which is 0.26 μB per atom, changes by −5.30% when squeezed and by +5.45% when stretched, so d ln m/d ln V is 2.69."]}, "run_times": {"this_property": ["r²SCAN relaxation in a fixed cell, 5 runs (8 atoms, 864 k-points, spin-polarised): from 8 s (1 step) to 25 s (3 steps) on 16 vCPUs, summing to 87 s."]}}